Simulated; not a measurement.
{"formula": "Sr3O2(PO4)", "space_group": "Cmc2_1", "property": "effective masses", "method": {"name": "r²SCAN without spin–orbit coupling or phonons, as the bare bands' conductivity masses, averaged over each edge's carriers at 300 K", "program": "The DFT code and BoltzTraP2 26.3.1"}, "notes": ["A carrier's mass is the harmonic mean over directions.", "The distance to the next band is the least at one k-point, among the states within 0.1 eV of the edge.", "The moments are held in their order, which a real crystal may have lost at 300 K. Another order, even of nearly the same energy, can halve or double a heavy mass.", "Values are capped at 50 mₑ. A heavier mass is only rough, and the interpolation's noise can make it far too light.", "The remaining notes are on the crystal's structure and ground state.", "Where the moments lie on non-metals, the gap in r²SCAN can be far narrower than a hybrid functional's.", "r²SCAN can choose the wrong magnetic order, or give one to a crystal that really has none."], "caution": "Some of these results are doubtful; see the notes after them.", "structure": {"cell": {"a": 9.858, "b": 12.393, "c": 5.258}, "sites": [["Sr", "4a", 0, 0.1047, 0], ["Sr", "8b", 0.1942, 0.3881, 0.0348], ["P", "4a", 0, 0.3037, 0.5776], ["O", "4a", 0, 0.2958, 0.284], ["O", "4a", 0, 0.4223, 0.6714], ["O", "8b", 0.1276, 0.2471, 0.688], ["O", "8b", 0.1633, 0.0084, 0.2691]], "relaxed_in": "r²SCAN", "starting_structure": "a calculated one from the Alexandria database"}, "values": {"electron_mass_mₑ": 3.9, "electron_masses_by_direction_mₑ": {"along c": 1.3, "along a": "over 50", "along b": "over 50"}, "electron_density_of_states_mass_mₑ": 9.8, "effective_density_of_conduction_states_at_300_K_per_cm3": 7.7e+20, "distance_to_the_next_conduction_band_of_its_spin_eV": 0.0, "hole_mass_mₑ": 3.0, "hole_masses_by_direction_mₑ": {"along c": 1.1, "along a": 19, "along b": "over 50"}, "hole_density_of_states_mass_mₑ": 7.8, "effective_density_of_valence_states_at_300_K_per_cm3": 5.4e+20, "distance_to_the_next_valence_band_of_its_spin_eV": 0.01}, "ground_state": {"method": "r²SCAN", "program": "dft", "energy_above_hull_meV_per_atom": 101, "magnetic_order": "antiferromagnetic"}, "notes_on_the_results": {"notes": ["Electrons: 1.34 mₑ along c, 59 along a and 3300 along b, with a harmonic mean of 3.94. Their density-of-states mass, with all bands and valleys, is 9.80 mₑ. At the edge's own wavevector, the next band of its spin lies 0.05 eV higher. Among the states within 0.1 eV of the edge, that vertical distance falls to zero.", "Holes: 1.05 mₑ along c, 19.2 along a and 2100 along b, with a harmonic mean of 2.99. Their density-of-states mass, with all bands and valleys, is 7.77 mₑ. At the edge's own wavevector, the next band of its spin lies 0.06 eV lower. Among the states within 0.1 eV of the edge, that vertical distance falls to about 0.01 eV.", "The magnetic cell is twice as large as the crystal's primitive cell. That folds the bands, so the next band can be the same one, brought from another wavevector.", "The remaining notes are on the crystal's structure and ground state.", "In its magnetic order, a distortion strains the crystal by up to 0.4% and shifts atoms by up to 0.08 Å, which is averaged out in the structure that is given."], "on_the_method": {"known_error": "We have no test on magnets or on bands as narrow as its electrons', whose masses depend strongly on the functional, and whose real carriers often hop as small polarons."}}, "run_times": {"this_property": ["r²SCAN single point with band energies, 6 runs (40 atoms, 4×4×4 k-mesh, spin-polarised): from 34 s (bands at 1 k-point) to 9.4 min (bands at 320 k-points) on 16 vCPUs (AMD EPYC), summing to 30 min.", "BoltzTraP2, band interpolation and Boltzmann transport (40 atoms, 18 bands, 455 irreducible k-points): 7 s on 4 vCPUs (AMD EPYC).", "Together these used 8.1 vCPU-hours."]}}